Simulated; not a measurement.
{"formula": "BaCo2(PO4)2·H2O", "space_group": "C2", "property": "phonon spectrum", "method": {"name": "harmonic phonons by finite displacements in r²SCAN+U", "program": "Our DFT code for the forces and phonopy 4.13 for the interpolation, with our own scripts for the force constants and sums", "known_error": "In our tests of r²SCAN, 11 of 136 crystals with a measured structure had an imaginary mode, and in 7 crystals whose lowest mode was at 20i to 73i cm⁻¹, VASP's lay within 9 cm⁻¹ of it."}, "notes": ["The force constants are from frozen waves at 6 distinct wavevectors, on a superlattice that is at least 9 Å across.", "The LO–TO splitting is from Born charges and ε∞ found by perturbation theory in our DFT code with PBEsol+U, on the crystal as relaxed in PBEsol+U, with a U of 3.32 eV on Co, so the longitudinal modes and the highest frequency are less sure than the rest.", "The optical frequencies at Γ are without the shift of the longitudinal modes.", "The zone's boundary is listed only where a wave doubles the cell.", "The dispersion's lines are in the reciprocal axes of the conventional cell, and run from Γ up to the wave that doubles the primitive cell. A point with * is interpolated, which is least sure for the lowest branches, and can make a real mode imaginary. At ζ = 0 the longitudinal modes have their shift for that direction. On a superlattice under 10 Å across, a low mode with * can be off by half or more, as one was in our test of HfVGe.", "A negative frequency is an imaginary one.", "Wavevectors q are in the reciprocal axes of the conventional cell.", "The remaining notes are on the crystal's structure and ground state.", "In our tests on oxides, the gap in r²SCAN with a U missed measured ones by 0.5 eV on average, and was about as often too wide as too narrow.", "r²SCAN+U can choose the wrong magnetic order, or give one to a crystal that really has none."], "caution": "Some of these results are doubtful; see the notes after them.", "structure": {"cell": {"a": 9.245, "b": 4.891, "c": 8.328, "beta": 91.85}, "sites": [["Ba", "2a", 0, 0, 0], ["Co", "4c", 0.1675, 0.4405, 0.6475], ["H", "4c", 0.0592, 0.0552, 0.4339], ["P", "4c", 0.1544, 0.5079, 0.2613], ["O", "2b", 0, 0.1713, 0.5], ["O", "4c", 0.0058, 0.5589, 0.7908], ["O", "4c", 0.1794, 0.1986, 0.2546], ["O", "4c", 0.1829, 0.6327, 0.4319], ["O", "4c", 0.2444, 0.1678, 0.8466]], "relaxed_in": "r²SCAN+U (U = 2.3 eV on Co)", "starting_structure": "a calculated one from the Materials Project"}, "values": {"has_imaginary_modes": true, "most_imaginary_frequency_cm-1": -187, "most_imaginary_at": "q = (1, 0, 0)", "highest_frequency_cm-1": 3683, "optical_frequencies_at_gamma_cm-1": [-184, 88, 92, 101, 102, 124, 147, 149, 166, 183, 187, 196, 216, 221, 225, 253, 255, 280, 286, 301, 318, 348, 410, 420, 471, 496, 537, 537, 580, 591, 608, 622, 717, 754, 939, 942, 985, 1006, 1014, 1022, 1068, 1069, 1497, 3601, 3671], "highest_longitudinal_frequency_at_gamma_cm-1": 3683, "frequencies_at_zone_boundary_cm-1": {"q = (1, 0, 0)": [-187, 73, 75, 88, 104, 111, 122, 123, 146, 147, 169, 179, 181, 190, 204, 208, 223, 237, 249, 270, 277, 294, 303, 314, 340, 413, 436, 474, 483, 540, 553, 570, 589, 616, 626, 722, 754, 935, 940, 972, 1008, 1053, 1056, 1081, 1083, 1504, 3603, 3675], "q = (1, 0, 1/2)": [-184, 68, 73, 84, 93, 110, 120, 130, 142, 149, 167, 176, 186, 195, 200, 212, 224, 233, 251, 270, 284, 290, 305, 306, 342, 410, 441, 474, 484, 542, 550, 576, 583, 615, 626, 722, 753, 936, 939, 968, 1006, 1051, 1061, 1081, 1082, 1504, 3603, 3675], "q = (1/2, 1/2, 1/2)": [-180, 67, 75, 83, 86, 92, 124, 129, 143, 153, 164, 171, 184, 192, 199, 213, 224, 239, 243, 246, 272, 289, 302, 317, 368, 426, 428, 486, 503, 538, 541, 576, 585, 613, 622, 720, 753, 937, 939, 981, 997, 1022, 1036, 1105, 1119, 1502, 3603, 3670], "q = (1/2, 1/2, 0)": [-179, 56, 73, 82, 91, 102, 118, 132, 142, 150, 164, 175, 183, 191, 197, 214, 226, 238, 244, 244, 272, 288, 302, 318, 369, 423, 426, 492, 498, 537, 542, 575, 586, 612, 624, 719, 753, 938, 939, 986, 994, 1022, 1035, 1104, 1119, 1502, 3603, 3670], "q = (0, 0, 1/2)": [-163, 50, 52, 58, 61, 85, 102, 113, 117, 148, 153, 160, 180, 185, 199, 217, 223, 225, 254, 256, 283, 303, 305, 329, 361, 408, 424, 473, 494, 537, 538, 591, 601, 610, 624, 722, 754, 943, 943, 1001, 1006, 1022, 1062, 1070, 1071, 1497, 3601, 3675]}, "dispersion_cm-1": {"(ζ, 0, 0)": {"ζ = 0": [-168, 0, 0, 0, 88, 100, 102, 103, 134, 147, 149, 166, 183, 190, 196, 220, 225, 226, 255, 268, 280, 293, 301, 340, 352, 410, 426, 471, 496, 537, 549, 581, 591, 608, 628, 727, 754, 939, 942, 995, 1006, 1022, 1050, 1069, 1100, 1497, 3601, 3678], "ζ = 1/2*": [-179, 46, 56, 80, 89, 103, 118, 126, 127, 158, 163, 168, 175, 190, 201, 209, 219, 230, 262, 271, 275, 292, 297, 335, 342, 411, 433, 472, 489, 539, 551, 574, 591, 610, 629, 725, 754, 936, 943, 976, 1016, 1038, 1053, 1068, 1096, 1500, 3602, 3677], "ζ = 1": [-187, 73, 75, 88, 104, 111, 122, 123, 146, 147, 169, 179, 181, 190, 204, 208, 223, 237, 249, 270, 277, 294, 303, 314, 340, 413, 436, 474, 483, 540, 553, 570, 589, 616, 626, 722, 754, 935, 940, 972, 1008, 1053, 1056, 1081, 1083, 1504, 3603, 3675]}, "(0, ζ, 0)": {"ζ = 0": [-184, 0, 0, 0, 91, 92, 101, 103, 124, 147, 158, 168, 187, 187, 208, 216, 221, 248, 253, 255, 280, 286, 318, 320, 348, 410, 420, 473, 496, 537, 538, 580, 600, 622, 629, 717, 755, 939, 942, 985, 1008, 1014, 1041, 1068, 1126, 1505, 3602, 3671], "ζ = 1/2*": [-179, 73, 77, 80, 93, 110, 117, 135, 144, 151, 163, 166, 173, 189, 198, 206, 225, 238, 245, 252, 282, 283, 306, 314, 367, 423, 423, 492, 496, 539, 541, 576, 583, 614, 626, 718, 753, 937, 939, 987, 993, 1026, 1036, 1107, 1112, 1503, 3603, 3670], "ζ = 1": [-187, 73, 75, 88, 104, 111, 122, 123, 146, 147, 169, 179, 181, 190, 204, 208, 223, 237, 249, 270, 277, 294, 303, 314, 340, 413, 436, 474, 483, 540, 553, 570, 589, 616, 626, 722, 754, 935, 940, 972, 1008, 1053, 1056, 1081, 1083, 1504, 3603, 3675]}, "(0, 0, ζ)": {"ζ = 0": [-159, 0, 0, 0, 88, 92, 102, 107, 132, 149, 152, 166, 183, 192, 196, 217, 222, 225, 254, 255, 280, 301, 304, 331, 361, 410, 421, 471, 496, 537, 538, 591, 600, 608, 625, 721, 754, 942, 943, 1000, 1006, 1022, 1057, 1069, 1070, 1497, 3601, 3676], "ζ = 1/4*": [-161, 28, 29, 48, 76, 80, 108, 112, 126, 147, 153, 163, 181, 186, 199, 217, 222, 225, 254, 256, 282, 302, 304, 330, 361, 409, 423, 472, 495, 537, 538, 591, 601, 609, 624, 721, 754, 943, 943, 1001, 1006, 1022, 1060, 1070, 1071, 1497, 3601, 3676], "ζ = 1/2": [-163, 50, 52, 58, 61, 85, 102, 113, 117, 148, 153, 160, 180, 185, 199, 217, 223, 225, 254, 256, 283, 303, 305, 329, 361, 408, 424, 473, 494, 537, 538, 591, 601, 610, 624, 722, 754, 943, 943, 1001, 1006, 1022, 1062, 1070, 1071, 1497, 3601, 3675]}}, "density_of_states": {"bin_width_cm-1": 200, "percent_of_modes": [28, 22, 17, 8, 7, 10, 0, 2, 0, 0, 0, 0, 0, 0, 0, 0, 0, 0, 4], "percent_imaginary": 2.1}, "mean_frequency_cm-1": null, "zero_point_energy_meV_per_atom": null, "vibrational_entropy_J_per_K_mol_atoms": null, "isochoric_heat_capacity_J_per_K_mol_atoms": null}, "ground_state": {"method": "r²SCAN+U", "program": "our DFT code", "energy_above_hull_meV_per_atom": 6, "magnetic_order": "antiferromagnetic"}, "notes_on_the_results": {"notes": ["There are imaginary modes at 6 of the 6 wavevectors that were calculated. The lowest calculated mode is 187i cm⁻¹ at the zone-boundary point q = (1, 0, 0). It has 74% of its kinetic energy on H and 18% on O. H moves furthest. So the crystal would distort at 0 K, unless zero-point motion prevents it. Heat can make such a structure stable, which harmonic phonons can't show.", "The sums over the modes don't count as values, since they need every mode to be real. With every imaginary mode, which is 2.1% of all, taken as a real one of the same size, the sums over the zone give a mean frequency of 592 cm⁻¹, a zero-point energy of 110.1 meV per atom, and at 298 K an entropy of 18.0 and a heat capacity of 16.3 J/(K·mol of atoms). The lowest gap in the spectrum runs from 373 to 407 cm⁻¹.", "The forces are those of its calculated antiferromagnetic order at 0 K."]}, "run_times": {"this_property": ["Our DFT code, r²SCAN+U single point, 220 runs (spin-polarised): from 24 s (32 atoms, 32 k-points) to 1.9 min (64 atoms, 16 k-points) on 16 vCPUs, summing to 3.8 h.", "Our DFT code, PBEsol+U single point, 2 runs (32 atoms, 24 k-points, spin-polarised): 26 to 42 s each on 4 vCPUs (AMD EPYC).", "Our DFT code, PBEsol+U single point (32 atoms, 108 k-points, spin-polarised): 31 s on 16 vCPUs (AMD EPYC).", "Our DFT code, PBEsol+U search for the lowest filling of the orbitals (32 atoms, 9 k-points, spin-polarised, light settings): 69 s on 4 vCPUs (AMD EPYC).", "Our DFT code, PBEsol+U relaxation (32 atoms, 24 k-points, spin-polarised, 7 steps): 28 s on 16 vCPUs (AMD EPYC).", "Our DFT code, PBEsol+U single point with band energies, 2 runs (32 atoms, 108 k-points, spin-polarised): 33 s (bands at 12 k-points) and 58 s (bands at 64 k-points) on 16 vCPUs (AMD EPYC).", "Our DFT code, PBEsol+U DFPT permittivity and Born charges with their ground state (32 atoms, 24 k-points, 48-point k-mesh for the field's response in a reduced basis, spin-polarised): 4.9 min on 16 vCPUs (AMD EPYC).", "phonopy, phonon spectrum and thermal properties from given force constants (16 atoms): 9 s on 4 vCPUs (AMD EPYC).", "phonopy, phonon density of states from given force constants (16 atoms): 4 s on 4 vCPUs (AMD EPYC).", "phonopy, phonon dispersion from given force constants (16 atoms): 2 s on 4 vCPUs (AMD EPYC).", "Together these used 63 vCPU-hours."]}}